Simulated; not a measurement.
{"step": "Al(CH3CH(CH2)CH3)2Cl* → Al(CH3CH(CH2)CH3)2* + Cl*", "abbreviations": {"CH3CH(CH2)CH3": "isobutyl, C4H9"}, "face": "γ-TiAl(110)", "about": "Part of a network of reactions for the thermal atomic layer deposition of TiAl on itself. The slab was cut from the crystal at rev-vdW-DF2's lattice (a = 2.808, c = 4.064 Å), and is 8.4 Å thick, with its lowest 57% of atoms held and Al outermost. Its indices are those of the usual four-atom cell, whose a is √2 times that one. In rev-vdW-DF2 it had the lowest surface energy, by only 1 to 3%, of 8 endings of 5 low-index faces that aren't polar, each in its smallest cell, at chemical potentials midway between those of the film's equilibria with its two neighbouring solids. In rev-vdW-DF2's tests of this slab with Cl, CO and an adatom, a finer k-mesh than the energies' moved an energy of adsorption by up to 0.02 eV (1.3%), a wider cell (where the site was the same) by 0.02 eV (1.4%), and more held layers by 0.09 eV (6.0%), where the percentages are of those energies' mean size. The film is taken to be this form of the crystal, though it may grow in another, or be amorphous. The clean slab has no moment in rev-vdW-DF2, but r²SCAN+rVV10 has a magnetic state that is 5 meV an atom lower, which isn't used.", "method": "Plane-wave PAW DFT in our DFT code. rev-vdW-DF2 made the structures and vibrations, from starts that learned potentials proposed, and r²SCAN+rVV10, optB88-vdW and RPBE are single points on those structures. optB88-vdW is close kin to rev-vdW-DF2, so their agreement shows little, and RPBE has no dispersion, so it binds large fragments too weakly. A star marks what is adsorbed. Each fragment is alone in its cell on a clean face, where a film that grows is crowded and rough. Energies are electronic, with no zero-point energy unless they say so. The slab is Al64Ti48, with its lowest 64 atoms held, in a cell of 1.83 nm² by 27.5 Å, with a dipole correction. Its k-mesh is 2×2 shifted for structures and 2×2 shifted for energies, which are extrapolated from a Gaussian smearing of 0.2 eV. Each energy had a search for lower electronic states. rev-vdW-DF2's also tested for a magnet, and the other methods have spin only where it found one. Wavenumbers are with the slab held still, so by the reduced mass the stretch of a bond to one of its atoms is too low, by up to about half where that atom is much the lighter. Reactants and products are each at their lowest found, and apart, from runs that aren't among those timed here. Free molecules and solids were relaxed in rev-vdW-DF2 too, in cells and meshes of their own, and each method has one cutoff for them and the slab. Atoms count as bonded within 1.22 times the sum of their covalent radii plus 0.1 Å, and hollows of different stacking aren't told apart.", "search": "The learned potential PET-MAD began 18 scans and 40 guesses with the bonds half made, and refined the lowest, which it also tried at 24 other places. Another learned potential climbed from 32 copies of the lowest tops. DFT tried 3 of the lowest paths, and a lower one may exist. Moves between sites and conformers are taken to be faster than the step. One calculator jumped between all these structures, which is the likely cause of any warning on its trajectory's energy.", "known_errors": ["Against 15 barriers of small molecules on Ru, Rh, Ir and NiAl, derived from measurements (three are those of functionals that match molecular beams, one of them RPBE), the mean absolute error was 0.41 eV (46% of the mean size) in rev-vdW-DF2, 0.50 (55%) in r²SCAN+rVV10, 0.35 (39%) in optB88-vdW and 0.16 (18%) in RPBE. On average rev-vdW-DF2 put the 7 from the gas 0.56 eV (77%) too low, the 5 splittings on the surface 0.29 eV (31%) too low and the 3 recombinations 0.28 eV (22%) too high. In rev-vdW-DF2, 29 differences between them of over 0.2 eV (0.87 on average) were 58% off, and 86% had the right sign. So rev-vdW-DF2 missed our pass mark (0.2 eV and 25%, with differences under 50% off and 85% right in sign). RPBE met it. Trends between faces are barely tested. No measured case had a halogen, a precursor or a large ligand, or was on Mo or a silicide.", "In all 26 whole reactions that were checked against tabulated enthalpies (of metal halides, carbonyls and RuO₄), all four methods put the way from the gaseous precursor to the film too far uphill, by a mean 1.6 to 1.9 eV a molecule (47% to 57% of the mean size). Their spread doesn't show this error, and how it's shared among the steps is unknown.", "A random 162 steps were searched again on PET-MAD alone, about three times as hard and from another seed. In rev-vdW-DF2 its top was over 0.1 eV lower (about 14% of a typical barrier) in 24, and that much higher in 11. Only 10 of the lower ones were converged saddles that lead to the products, and those were at most 0.5 eV lower.", "As a test of the program alone, VASP made r²SCAN+rVV10 single points on the same structures for 1099 steps of smaller fragments without spin. Its barriers differed from our DFT code's by a mean 0.004 eV (0.6% of their mean size), and by at most 0.03."], "outcome": "The top is a saddle that was converged on DFT's forces, with a negative curvature along its mode. DFT relaxations from its two sides gave the structures before and after it. Those could stop at 0.05 eV/Å, so either may be a shelf and no true minimum.", "top_above_the_reactants_eV": {"rev-vdW-DF2": 0.18, "r²SCAN+rVV10": 0.23, "optB88-vdW": 0.19, "RPBE": 0.15, "range": "0.08 eV, 43% of their mean size (0.05 eV without RPBE)"}, "top_above_the_free_molecule_eV": {"rev-vdW-DF2": -1.35, "r²SCAN+rVV10": -1.44, "optB88-vdW": -1.38, "RPBE": 0.05, "range": "1.49 eV, 141% of their mean size (0.09 eV without RPBE)", "signs": "differ, but only by RPBE's"}, "reaction_energy_eV": {"rev-vdW-DF2": 0.15, "r²SCAN+rVV10": 0.2, "optB88-vdW": 0.17, "RPBE": 0.07, "range": "0.13 eV, 88% of their mean size (0.05 eV without RPBE)", "signs": "agree"}, "rates": {"about": "By transition-state theory, at kT/h over the highest in free energy of the top and the two sides, with no tunnelling, diffusion or count of equivalent paths. Where two fragments meet, a constant is per site, and is to be multiplied by both coverages. The adsorbate's atoms vibrate harmonically on a rigid slab, with imaginary modes and those under 50 cm⁻¹ raised to that, which understates the entropy of what is loosely bound.", "°C": [200, 300, 400], "forward": {"rev-vdW-DF2_zero_point_change_to_the_top_eV": 0.0, "rev-vdW-DF2_prefactor_over_the_top_at_300_°C_per_s": "5.4e+12", "log10_rate_constant_per_s": {"rev-vdW-DF2": [10.8, 11.1, 11.4], "r²SCAN+rVV10": [10.3, 10.8, 11.1], "optB88-vdW": [10.7, 11.1, 11.3], "RPBE": [11.2, 11.4, 11.7], "range": [0.9, 0.6, 0.6], "range_without_RPBE": [0.5, 0.3, 0.3]}}, "backward": {"rev-vdW-DF2_zero_point_change_to_the_top_eV": 0.01, "rev-vdW-DF2_prefactor_over_the_top_at_300_°C_per_s": "1.6e+12", "log10_rate_constant_per_s": {"rev-vdW-DF2": [11.7, 11.8, 11.9], "r²SCAN+rVV10": [11.8, 11.9, 11.9], "optB88-vdW": [11.9, 11.9, 12.0], "RPBE": [11.2, 11.4, 11.5], "range": [0.7, 0.5, 0.5], "range_without_RPBE": [0.2, 0.1, 0.1]}}, "from_the_gas": {"about": "Of an ideal gas that is trapped at every collision, and then either leaves or takes this step, on 15 sites a nm².", "collisions_per_site_and_s_at_10_Pa": [6100.0, 5500.0, 5100.0], "log10_chance_per_collision": {"rev-vdW-DF2": [0.0, 0.0, 0.0], "r²SCAN+rVV10": [0.0, 0.0, 0.0], "optB88-vdW": [0.0, 0.0, 0.0], "RPBE": [-7.3, -7.0, -6.8], "range": [7.3, 7.0, 6.8], "range_without_RPBE": [0.0, 0.0, 0.0]}}}, "in_rev-vdW-DF2": {"apart": {"Al(CH3CH(CH2)CH3)2Cl*": "Al to 3 Al and 1 Ti; C to 1 Al; Cl to 1 Al", "Al(CH3CH(CH2)CH3)2*": "Al to 3 Al and 1 Ti; C to 1 Al", "Cl*": "Cl to 2 Al"}, "along_the_path": {"before": {"eV_against_the_top_on_the_structures_mesh": -0.17, "parting_Al1–Cl28_Å": 2.44, "bonded": "Al to 3 Al and 1 Ti; C to 1 Al; Cl to 1 Al"}, "top": {"eV_against_the_top_on_the_structures_mesh": 0.0, "parting_Al1–Cl28_Å": 3.25, "bonded": "Al to 3 Al and 1 Ti; C to 1 Al; Cl to 2 Al"}, "after": {"eV_against_the_top_on_the_structures_mesh": -0.01, "parting_Al1–Cl28_Å": 3.52, "bonded": "Al to 3 Al and 1 Ti; C to 1 Al; Cl to 2 Al"}}, "at_the_top": {"bonds_to_the_slab_Å": {"Al1–Al(s)": [2.59, 2.88, 2.96], "Al1–Ti(s)": [2.72], "C2–Al(s)": [2.27], "Cl28–Al(s)": [2.34, 2.76]}, "own_bonds_Å": {"Al1–C2": 2.21, "C2–C5": 1.55, "C5–C7": 1.53, "C5–C11": 1.53, "Al1–C15": 2.0, "C15–C18": 1.54, "C18–C20": 1.53, "C18–C24": 1.53}, "bader_charge_e": -1.3, "bader_charges_e": {"Al1": 1.13, "C2": -0.84, "C5": 0.08, "C7": 0.01, "C11": 0.02, "C15": -0.66, "C18": 0.07, "C20": 0.02, "C24": 0.02, "Cl28": -0.84}, "work_function_eV": {"clean": 4.27, "with_it": 4.21}, "d_band_centre_of_the_bonded_atoms_when_clean_eV": 1.13, "largest_move_of_a_slab_atom_Å": 0.21, "wavenumbers_cm-1": "44i 39 45 50 56 71 75 83 92 117 126 168 178 203 214 236 243 243 259 272 301 354 362 384 395 417 496 550 618 649 798 799 892 904 917 925 938 942 987 993 1044 1052 1139 1144 1151 1166 1180 1190 1301 1305 1307 1317 1339 1342 1355 1361 1365 1384 1424 1431 1435 1436 1445 1447 1447 1453 2825 2834 2887 2893 2901 2907 2921 2921 2927 2934 2961 2965 2983 2986 2988 2989 2991 2999", "structure_Å": "Al1 0.00 0.00 1.45; C2 0.20 1.97 2.42; H3 0.52 3.01 2.17; H4 1.15 1.56 2.84; C5 -0.84 2.10 3.56; H6 -1.24 1.10 3.80; C7 -2.03 2.98 3.17; H8 -1.69 3.99 2.90; H9 -2.73 3.07 4.01; H10 -2.59 2.54 2.33; C11 -0.16 2.64 4.83; H12 0.24 3.65 4.65; H13 -0.88 2.70 5.66; H14 0.67 1.99 5.14; C15 0.29 -1.22 3.01; H16 -0.45 -2.04 2.90; H17 0.01 -0.71 3.96; C18 1.70 -1.82 3.15; H19 2.03 -2.16 2.15; C20 2.72 -0.78 3.62; H21 2.81 0.07 2.92; H22 3.72 -1.22 3.73; H23 2.43 -0.36 4.60; C24 1.70 -3.04 4.07; H25 1.01 -3.81 3.71; H26 2.71 -3.48 4.15; H27 1.38 -2.75 5.09; Cl28 -3.13 -0.47 2.16; Ti(s) 0.02 -0.32 -1.25; Al(s) -2.33 -1.23 0.11; Al(s) 0.10 2.25 0.18; Al(s) 2.40 0.54 -0.04; Al(s) -4.59 0.50 0.03"}}, "notes": ["Whatever has over nine atoms other than H is in a wider cell than the rest. Each energy is taken against its own cell's clean slab.", "No barrier was sought between the gas and its adsorbed state."], "run_times": ["a search for a fragment's poses with the learned potential PET-MAD (140 atoms): 1,310 s on 16 vCPUs (Intel Xeon).", "a search for a step's saddles with the learned potential PET-MAD (140 atoms): 1,142 s on 16 vCPUs (Intel Xeon).", "rev-vdW-DF2 search for a saddle and its ends in our DFT code, with the learned potential PET-MAD choosing the steps (140 atoms): 2,027 s on 16 vCPUs (Intel Xeon).", "rev-vdW-DF2 relaxation of a slab in our DFT code (112 atoms): 58 s on 16 vCPUs (AMD EPYC).", "rev-vdW-DF2 single point on a slab in our DFT code, with a search for lower electronic states, 3 runs (112 to 140 atoms): 32 to 525 s each on 16 vCPUs (AMD EPYC).", "r²SCAN+rVV10 single point on a slab in our DFT code, with a search for lower electronic states, 2 runs (112 to 140 atoms): 96 to 494 s each on 16 vCPUs (AMD EPYC, Intel Xeon).", "optB88-vdW single point on a slab in our DFT code, with a search for lower electronic states, 2 runs (112 to 140 atoms): 53 to 76 s each on 16 vCPUs (AMD EPYC).", "RPBE single point on a slab in our DFT code, with a search for lower electronic states, 2 runs (112 to 140 atoms): 35 to 54 s each on 16 vCPUs (AMD EPYC).", "searches for saddles and their ends with a learned potential, and not DFT (140 atoms): 26 s on one shared H100.", "rev-vdW-DF2 force constants of an adsorbate by finite differences in our DFT code, 5 runs (140 atoms): 880 to 2,827 s each on 16 vCPUs (AMD EPYC, Intel Xeon)."]}